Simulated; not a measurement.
{"formula": "NbOF3", "space_group": "Cmcm", "property": "electric field gradients and quadrupole couplings", "method": {"name": "r²SCAN+rVV10", "program": "dft", "known_error": "In our tests on 74 crystals, 83 quadrupole couplings of various elements lay typically 10% from the measured ones, and within 25% four times in five, though small ones can be far off."}, "notes": ["The gradients are for atoms at rest. Vzz is the tensor's principal value of largest size. A coupling is the size of eQVzz/h, for the isotope's tabulated quadrupole moment Q (Stone, IAEA, INDC(NDS)-0833, 2021). A site's number counts its element's sites in the structure's order.", "The remaining notes are on the crystal's structure and ground state.", "In a wide-gap oxide of Ti, V, Nb, Ta, Mo or W, the gap in r²SCAN+rVV10 is typically 0 to 15% below the measured edge of absorption, by our tests."], "values": {"sites": {"Nb": {"Vzz_1e21_V_per_m2": -9.47, "asymmetry": 0.18, "Vzz_axis": "along a (towards a neighbouring F)", "isotope": "93Nb", "quadrupole_coupling_size_MHz": 73.2, "highest_NQR_line_MHz": 12.2}, "O": {"Vzz_1e21_V_per_m2": 2.01, "asymmetry": 0.75, "isotope": "17O", "quadrupole_coupling_size_MHz": 1.25, "highest_NQR_line_MHz": 0.343}, "F1": {"Vzz_1e21_V_per_m2": 10.3, "asymmetry": 0.41}, "F2": {"Vzz_1e21_V_per_m2": 5.03, "asymmetry": 0.29}}}, "structure": {"cell": {"a": 8.184, "b": 5.575, "c": 5.615}, "sites": [["Nb", "4c", 0, 0.2236, 0.25], ["O", "4a", 0, 0, 0], ["F", "4b", 0, 0.5, 0], ["F", "8g", 0.224, 0.2902, 0.25]], "relaxed_in": "r²SCAN+rVV10", "starting_structure": "a calculated one from the Open Quantum Materials Database"}, "ground_state": {"method": "r²SCAN+rVV10", "program": "dft", "energy_above_hull_meV_per_atom": 0, "magnetic_order": "none"}, "notes_on_the_results": {"notes": ["By Löwdin's projections, Nb's d orbitals hold 2.76 electrons, and dxy + dx²−y² − (dxz + dyz)/2 − dz² is 0.00, with z along the axis of Vzz. These counts move charge from anions to cations, so they compare only between sites with like neighbours, and to about 0.03 electron. A positive imbalance makes Vzz more positive, but uneven p orbitals, which aren't counted, often outweigh it."]}, "run_times": {"this_property": ["r²SCAN+rVV10 single point with electric field gradients (10 atoms, 300 k-points): 13 s on 4 vCPUs (AMD EPYC).", "r²SCAN+rVV10 single point (10 atoms, 300 k-points): 19 s on 4 vCPUs (AMD EPYC).", "Together these used 2.1 vCPU-minutes."]}}